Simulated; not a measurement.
{"formula": "RuC4O4I2", "space_group": "C2/c", "property": "Bader charges", "method": {"name": "r²SCAN+rVV10, with Bader's analysis of the density", "program": "our DFT code", "known_error": "In our tests on over 100 crystals, our DFT code's and VASP's mean charges of an element differed by 0.01 e in the median, and by about 0.3 e at most, in perchlorates, where our DFT code's match a calculation with all the electrons."}, "notes": ["A Bader charge is not an oxidation state: in a salt it's usually smaller, and in an alloy it also counts how the atoms share the space.", "Our own script averages the atoms' charges, and gives any maximum of the density on a bond between two like atoms of a non-metal or metalloid to those atoms.", "The values leave out spin–orbit coupling.", "The remaining notes are on the crystal's structure and ground state.", "In a crystal of molecules, the gap in r²SCAN+rVV10 was typically 35 to 45% narrower than by G₀W₀ in our tests.", "With spin–orbit coupling a gap in r²SCAN+rVV10 is usually too narrow, so it needn't be nearer the real one than the gap without."], "structure": {"cell": {"a": 7.074, "b": 10.823, "c": 12.433, "beta": 93.05}, "sites": [["Ru", "4e", 0, 0.0067, 0.25], ["C", "8f", 0.1168, 0.1243, 0.1602], ["C", "8f", 0.2272, -0.0113, 0.3473], ["O", "8f", 0.1422, 0.5273, 0.5981], ["O", "8f", 0.1879, 0.1916, 0.1053], ["I", "8f", 0.1654, 0.1692, 0.6241]], "relaxed_in": "r²SCAN+rVV10", "starting_structure": "a calculated one from the Materials Project"}, "values": {"mean_charges_e": {"Ru": 0.92, "C": 1.1, "O": -1.15, "I": -0.36}, "mean_basin_volumes_Å3": {"Ru": 13.8, "C": 9.8, "O": 20.0, "I": 48.7}}, "ground_state": {"method": "r²SCAN+rVV10", "program": "our DFT code", "energy_above_hull_meV_per_atom": 133, "magnetic_order": "none"}, "notes_on_the_results": {"notes": ["The basins leave out 3% of the cell, where the density is under 0.001 electrons per bohr³."]}, "run_times": {"this_property": ["Our DFT code, r²SCAN+rVV10 single point with Bader charges (22 atoms, 96 k-points): 20 s on 16 vCPUs (AMD EPYC)."]}}